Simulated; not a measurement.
{"formula": "K2SeF6", "space_group": "P-3m1", "property": "effective masses", "method": {"name": "r²SCAN without spin–orbit coupling or phonons, as the bare bands' conductivity masses, averaged over each edge's carriers at 300 K", "program": "The DFT code and BoltzTraP2 26.3.1", "known_error": "We have no test on bands as narrow as its holes', whose masses depend strongly on the functional, and whose real carriers often hop as small polarons, while in our tests the electrons' masses of 12 semiconductors were 8% off HSE06's."}, "notes": ["A carrier's mass is the harmonic mean over directions.", "The distance to the next band is the least at one k-point, among the states within 0.1 eV of the edge.", "The remaining notes are on the crystal's structure and ground state.", "The gap of a halide in r²SCAN is typically 25 to 35% too narrow, by our tests."], "structure": {"cell": {"a": 5.793, "c": 4.619}, "sites": [["K", "2d", "1/3", "2/3", 0.2899], ["Se", "1a", 0, 0, 0], ["F", "6i", 0.1628, 0.8372, 0.7709]], "relaxed_in": "r²SCAN", "starting_structure": "a calculated one, made by putting other elements into a structure from the Materials Project or the Crystallography Open Database and relaxing it with the learned potential PET-OMat"}, "values": {"electron_mass_mₑ": 1.8, "electron_masses_by_direction_mₑ": {"in the ab plane": 1.3, "along c": 19}, "electron_density_of_states_mass_mₑ": 3.2, "effective_density_of_conduction_states_at_300_K_per_cm3": 1.4e+20, "conduction_bottom_at": "A", "distance_to_the_next_conduction_band_eV": 0.83, "hole_mass_mₑ": 5.0, "hole_masses_by_direction_mₑ": {"in the ab plane": 3.6, "along c": 23}, "hole_density_of_states_mass_mₑ": 9.6, "effective_density_of_valence_states_at_300_K_per_cm3": 7.4e+20, "valence_top_at": "H", "distance_to_the_next_valence_band_eV": 2.23}, "ground_state": {"method": "r²SCAN", "program": "dft", "energy_above_hull_meV_per_atom": 13, "magnetic_order": "none"}, "run_times": {"this_property": ["r²SCAN single point with band energies, 2 runs (9 atoms, 80 k-points): 8 s (bands at 18 k-points) and 11 s (bands at 53 k-points) on 4 vCPUs (Intel Xeon).", "r²SCAN single point with band energies, 3 runs (9 atoms, 80 k-points): from 6 s (bands at 288 k-points) to 8 s (bands at 320 k-points) on 16 vCPUs (Intel Xeon), summing to 21 s.", "BoltzTraP2, band interpolation and Boltzmann transport (9 atoms, 2 bands, 319 irreducible k-points): 4 s on 4 vCPUs (AMD EPYC).", "Together these used 7.1 vCPU-minutes."]}}